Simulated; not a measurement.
{"material": "amorphous Nb₀.₈Zr₀.₂O₂.₄ on GaN", "family": "amorphous insulators on GaN and silicon carbide", "design": {"channel": "GaN", "host": "Nb", "guest": "Zr", "share": 0.2, "nitrogen": 0}, "what": "one cell of amorphous Nb₀.₈Zr₀.₂O₂.₄", "formula": "Nb24Zr6O72", "method": "Quenched from the melt with the learned potential PET-MAD, which also gave the vibrations, and relaxed with its cell in r²SCAN (our DFT code). The gap with vibrations is from one snapshot, so its difference from the gap at rest is noisy. A gap is at Γ. It passes over one filled level for every 20 anions, and up to as many empty ones that are spread over fewer than ten atoms. Our DFT code is version 0.2.0, and VASP is version 6.6.1, in our patched build r10. PET-MAD gives forces in two ways, as the gradient of its energy and by a quicker direct prediction, which needn't agree with it. This cell was quenched with the gradient, and the glasses in the method's own check against measurements with the direct forces. The optical permittivity is from r²SCAN in VASP.", "check_against_measurements": {"summary": "Barriers for holes were compared with 18 photoemission values from three groups, mostly of simple oxides on GaN. A change of insulator within one group's values was 0.63 eV off, against 1.03 eV for predicting no change, but among the metal oxides alone it was hardly better than predicting no change. Barriers for electrons failed the same check (1.6 eV off, no better than no change), and oxynitrides, the interface's own dipole and the other properties are unchecked.", "properties": {"barrier for holes": {"bar": "missed, with an error in a change of 0.63 eV, where 0.5 was allowed and predicting no change gives 1.03", "least_change_taken_as_resolved": "0.65 eV"}}, "failed": {"barrier for electrons": "an error in a change of 1.63 eV, against a bar of 0.50 and 1.60 for predicting no change"}}, "known_limit": "Against 12 measured cases on GaN and SiC, ten of this method's conduction edges were within about 0.8 eV, as often high as low. MgO's was about 3 eV too low, and that of an oxide of Al and Ti 1.5 eV too high. So a change in the barrier for electrons between insulators was no better than predicting none.", "caveats": ["By our own rule, a cell is partly crystallised if its cations' strongest Bragg peak is over half a perfect crystal's. Glassy ones have 0.15 to 0.4 of it, and some lie between.", "The hybrid's gaps of these glasses can miss those of real films by about 2 eV either way. Silica's is 9.9 eV against a measured 8.9 (Afanas'ev and Stesmans, 2000), and MgO's barriers on GaN are 2.3 eV for holes and 0.1 for electrons, against a measured 1.2 and 2.8 (Supardan and colleagues, 2019)."], "quench_ps": 14.1, "partly_crystallised": false, "density_g_cm3": 4.157, "optical_permittivity_zz": 4.225, "gap_ev": {"r2scan": 3.566, "hse06": 4.595, "dielectric_dependent_pbe0": 5.238, "dielectric_dependent_pbe0_with_vibrations": 5.04}, "cations": {"Nb": {"anions_around": 5.417, "median_bond_angstrom": 1.954}, "Zr": {"anions_around": 5.833, "median_bond_angstrom": 2.095}}, "largest_force_left_ev_angstrom": 0.462, "structure_from_learned_potential": {"lattice_angstrom": [[11.839, 0.0, 0.0], [0.0, 11.839, 0.0], [0.0, 0.0, 11.839]], "sites_fractional": [["Nb", 0.4544, 0.6796, 0.0944], ["Nb", 0.2168, 0.7915, 0.117], ["O", 0.6769, 0.6862, 0.3945], ["O", 0.7969, 0.4109, 0.6236], ["Zr", 0.0123, 0.1391, 0.305], ["O", 0.3128, 0.5545, 0.5516], ["O", 0.6908, 0.2196, 0.7832], ["Nb", 0.5711, 0.3188, 0.1036], ["O", 0.9922, 0.9478, 0.531], ["O", 0.9995, 0.3396, 0.0484], ["Nb", 0.3039, 0.0077, 0.3242], ["O", 0.8112, 0.5839, 0.2278], ["O", 0.8316, 0.4033, 0.8592], ["O", 0.1636, 0.5168, 0.946], ["Zr", 0.3414, 0.3835, 0.5482], ["Nb", 0.5332, 0.8097, 0.8421], ["O", 0.6951, 0.4603, 0.4132], ["O", 0.8765, 0.9554, 0.7595], ["O", 0.9443, 0.1421, 0.1466], ["O", 0.742, 0.2974, 0.0664], ["Nb", 0.2751, 0.3124, 0.2422], ["O", 0.8481, 0.1406, 0.6119], ["O", 0.6161, 0.1496, 0.3579], ["O", 0.3123, 0.0488, 0.6578], ["O", 0.3628, 0.9857, 0.4597], ["O", 0.5736, 0.8037, 0.6822], ["O", 0.9193, 0.199, 0.8711], ["O", 0.8734, 0.2028, 0.3858], ["Nb", 0.7419, 0.1637, 0.4673], ["O", 0.7455, 0.0101, 0.4838], ["Zr", 0.8612, 0.9756, 0.1378], ["Nb", 0.8366, 0.5556, 0.8852], ["O", 0.551, 0.3708, 0.9577], ["Nb", 0.5556, 0.1951, 0.7044], ["Zr", 0.0733, 0.8782, 0.3929], ["O", 0.1835, 0.1241, 0.8473], ["O", 0.6539, 0.2581, 0.5618], ["O", 0.9084, 0.5736, 0.7396], ["O", 0.0939, 0.569, 0.6014], ["Zr", 0.846, 0.2739, 0.7362], ["Nb", 0.2311, 0.6765, 0.5975], ["O", 0.852, 0.7308, 0.8602], ["O", 0.1546, 0.7646, 0.4868], ["O", 0.3437, 0.7856, 0.6122], ["Nb", 0.5787, 0.0523, 0.239], ["O", 0.3422, 0.7206, 0.1975], ["O", 0.4731, 0.6552, 0.8283], ["O", 0.5697, 0.1529, 0.121], ["O", 0.5221, 0.7929, 0.0115], ["O", 0.9771, 0.7459, 0.3344], ["Nb", 0.2949, 0.1765, 0.7377], ["O", 0.4996, 0.4323, 0.5147], ["Nb", 0.0688, 0.4711, 0.0724], ["Nb", 0.6513, 0.7632, 0.5381], ["O", 0.2121, 0.4187, 0.1413], ["O", 0.5482, 0.8645, 0.4838], ["Nb", 0.6449, 0.4529, 0.5689], ["O", 0.2948, 0.3675, 0.3856], ["O", 0.9633, 0.9701, 0.2787], ["Nb", 0.9433, 0.5971, 0.3171], ["O", 0.1269, 0.2492, 0.2596], ["O", 0.1291, 0.8863, 0.7991], ["O", 0.4357, 0.1895, 0.8174], ["O", 0.935, 0.5547, 0.0084], ["O", 0.5802, 0.419, 0.7292], ["O", 0.997, 0.3513, 0.6696], ["O", 0.9237, 0.5278, 0.4542], ["Nb", 0.6701, 0.5607, 0.2924], ["O", 0.5607, 0.6412, 0.2049], ["Nb", 0.533, 0.4964, 0.8561], ["O", 0.2071, 0.8791, 0.2663], ["O", 0.3255, 0.1526, 0.2692], ["O", 0.2259, 0.658, 0.7632], ["O", 0.0987, 0.7039, 0.116], ["O", 0.447, 0.9637, 0.243], ["O", 0.3714, 0.4676, 0.8175], ["O", 0.7907, 0.8234, 0.5793], ["O", 0.7876, 0.0764, 0.0177], ["O", 0.9701, 0.9617, 0.9696], ["O", 0.6198, 0.428, 0.2037], ["Nb", 0.961, 0.4906, 0.6173], ["Nb", 0.8605, 0.9722, 0.6056], ["Nb", 0.865, 0.2153, 0.0184], ["O", 0.6732, 0.8901, 0.8705], ["O", 0.4314, 0.5484, 0.0115], ["O", 0.4311, 0.2488, 0.6112], ["O", 0.5622, 0.0499, 0.6573], ["O", 0.6469, 0.6068, 0.5987], ["O", 0.4264, 0.9079, 0.8046], ["O", 0.7089, 0.9728, 0.2216], ["Nb", 0.2905, 0.5884, 0.8847], ["Nb", 0.1178, 0.9839, 0.9047], ["O", 0.1441, 0.047, 0.38], ["O", 0.2334, 0.2994, 0.6581], ["Nb", 0.8277, 0.8728, 0.9018], ["O", 0.2016, 0.9307, 0.032], ["Zr", 0.4386, 0.9247, 0.6146], ["O", 0.675, 0.5723, 0.9024], ["O", 0.038, 0.5098, 0.233], ["O", 0.3007, 0.7198, 0.9885], ["O", 0.818, 0.8376, 0.0585], ["O", 0.4209, 0.3222, 0.1615]]}, "structure_after_r2scan": {"lattice_angstrom": [[11.797, -0.114, 0.294], [-0.114, 11.359, 0.438], [0.294, 0.438, 11.738]], "sites_fractional": [["Nb", 0.446, 0.677, 0.0976], ["Nb", 0.2011, 0.7945, 0.0947], ["O", 0.6511, 0.7043, 0.4052], ["O", 0.8201, 0.4132, 0.6585], ["Zr", 0.9985, 0.1364, 0.3019], ["O", 0.3552, 0.5841, 0.5241], ["O", 0.7027, 0.204, 0.7871], ["Nb", 0.5703, 0.3059, 0.1415], ["O", 0.0022, 0.9221, 0.5286], ["O", 0.0114, 0.3427, 0.0515], ["Nb", 0.2863, 0.0136, 0.2982], ["O", 0.773, 0.585, 0.2418], ["O", 0.851, 0.3576, 0.8868], ["O", 0.1583, 0.531, 0.939], ["Zr", 0.3808, 0.4071, 0.5203], ["Nb", 0.526, 0.8148, 0.8266], ["O", 0.7635, 0.4949, 0.436], ["O", 0.8827, 0.9484, 0.7705], ["O", 0.9456, 0.1418, 0.1424], ["O", 0.7499, 0.3148, 0.102], ["Nb", 0.2625, 0.3247, 0.2397], ["O", 0.8491, 0.1187, 0.6128], ["O", 0.6096, 0.1314, 0.391], ["O", 0.311, 0.0785, 0.6443], ["O", 0.3706, 0.0397, 0.422], ["O", 0.5549, 0.8164, 0.6475], ["O", 0.9545, 0.1599, 0.8796], ["O", 0.8526, 0.1883, 0.3809], ["Nb", 0.7305, 0.146, 0.4839], ["O", 0.7459, 0.9684, 0.5054], ["Zr", 0.8426, 0.9731, 0.1355], ["Nb", 0.8462, 0.5347, 0.8804], ["O", 0.5592, 0.3546, 0.9774], ["Nb", 0.5701, 0.2097, 0.7056], ["Zr", 0.0562, 0.8565, 0.3749], ["O", 0.1966, 0.1619, 0.8469], ["O", 0.6805, 0.2774, 0.5599], ["O", 0.9501, 0.5576, 0.7555], ["O", 0.138, 0.547, 0.6187], ["Zr", 0.8698, 0.2357, 0.7471], ["Nb", 0.2472, 0.6827, 0.5748], ["O", 0.8491, 0.7127, 0.873], ["O", 0.1524, 0.7381, 0.4613], ["O", 0.3281, 0.8268, 0.5723], ["Nb", 0.5577, 0.0027, 0.3], ["O", 0.3218, 0.7176, 0.1861], ["O", 0.4825, 0.6514, 0.8203], ["O", 0.5602, 0.1491, 0.1814], ["O", 0.5142, 0.7935, 0.997], ["O", 0.9442, 0.72, 0.3484], ["Nb", 0.3068, 0.2055, 0.728], ["O", 0.5526, 0.4745, 0.4733], ["Nb", 0.0618, 0.4879, 0.0783], ["Nb", 0.6625, 0.7941, 0.5289], ["O", 0.2079, 0.4498, 0.1505], ["O", 0.5467, 0.9056, 0.4453], ["Nb", 0.6843, 0.4673, 0.5865], ["O", 0.3105, 0.3711, 0.3773], ["O", 0.9431, 0.9573, 0.2776], ["Nb", 0.9027, 0.5663, 0.3387], ["O", 0.1114, 0.2667, 0.286], ["O", 0.1024, 0.9592, 0.7802], ["O", 0.4446, 0.194, 0.8125], ["O", 0.9179, 0.5443, 0.0133], ["O", 0.5816, 0.4065, 0.7268], ["O", 0.0177, 0.313, 0.6701], ["O", 0.9711, 0.4954, 0.4728], ["Nb", 0.6347, 0.5495, 0.3252], ["O", 0.5403, 0.6281, 0.2174], ["Nb", 0.5346, 0.4769, 0.8684], ["O", 0.1885, 0.8755, 0.2444], ["O", 0.2829, 0.1515, 0.2092], ["O", 0.2523, 0.6753, 0.7461], ["O", 0.088, 0.6891, 0.1011], ["O", 0.4262, 0.9461, 0.2298], ["O", 0.3734, 0.4567, 0.8295], ["O", 0.8074, 0.7894, 0.6023], ["O", 0.7753, 0.1003, 0.0299], ["O", 0.9448, 0.941, 0.9865], ["O", 0.6083, 0.4002, 0.2614], ["Nb", 0.0004, 0.4697, 0.628], ["Nb", 0.8735, 0.9418, 0.6149], ["Nb", 0.8625, 0.2407, 0.0259], ["O", 0.6713, 0.8833, 0.8389], ["O", 0.4352, 0.5459, 0.0127], ["O", 0.4573, 0.272, 0.5988], ["O", 0.5758, 0.0738, 0.6258], ["O", 0.6702, 0.6202, 0.6131], ["O", 0.4228, 0.9185, 0.7801], ["O", 0.6915, 0.9544, 0.2435], ["Nb", 0.2963, 0.5943, 0.8745], ["Nb", 0.0843, 0.0343, 0.8987], ["O", 0.1306, 0.0334, 0.3686], ["O", 0.261, 0.3405, 0.6407], ["Nb", 0.8156, 0.858, 0.91], ["O", 0.1713, 0.9396, 0.0108], ["Zr", 0.4319, 0.9599, 0.589], ["O", 0.6839, 0.5463, 0.8835], ["O", 0.9948, 0.4972, 0.2336], ["O", 0.2991, 0.7252, 0.9756], ["O", 0.7622, 0.8406, 0.0617], ["O", 0.415, 0.3355, 0.166]]}, "run_times": ["r²SCAN and HSE06 on the channel's crystal in our DFT code (4 atoms): 11 s on 16 vCPUs (Intel Xeon).", "melt and quench of the insulator on the channel with PET-MAD, 10 runs (279 atoms): 757 to 2,147 s each on 16 vCPUs (AMD EPYC, Intel Xeon).", "r²SCAN relaxation of the stack in our DFT code, 10 runs (369 atoms): 416 to 906 s each on 16 vCPUs (AMD EPYC, Intel Xeon).", "melt, quench and vibrations of the glass with PET-MAD, on its energy's gradient, 6 runs (102 atoms): 3,390 to 3,576 s each on 4 vCPUs (AMD EPYC).", "r²SCAN relaxation of the glass in our DFT code, 6 runs (102 atoms): 230 to 546 s each on 16 vCPUs (AMD EPYC, Intel Xeon).", "levels of the glass in our DFT code, once with HSE06 and twice with dielectric-dependent PBE0, 6 runs (102 atoms): 256 to 378 s each on 16 vCPUs (AMD EPYC, Intel Xeon)."]}